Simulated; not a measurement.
{"formula": "NbMo2Si6", "space_group": "C222", "property": "optical response and colour of a metal", "method": {"name": "r²SCAN", "program": "dft", "known_error": "In our tests on 21 metals, its reflectance near 633 nm missed the measured one by 4 percentage points in the median, but by 19 to 28 in copper, TiN and AuAl₂, and in an earlier test by 38 in VN."}, "notes": ["The spectrum is that of independent particles, without local fields or spin–orbit coupling. The free electrons' damping isn't calculated, but taken as 0.1 eV. The transitions between bands are smeared by 0.1 eV, and their lifetimes, which would smooth peaks and dips, are left out.", "A reflectance is a flat surface's at normal incidence, and the colour is that of its mirror reflection in daylight. They and ε are means over polarisations. The film is free-standing and has that mean ε, and the sunlight is AM1.5G. The sphere is far smaller than the wavelength, and a value for a range is a mean over photon energy.", "The lowest plasmon is taken as the first energy at which ε₁ rises through zero with an ε₂ under 2, or under 5 if that zero is sharp. The strongest peak of energy loss can lie far higher. Over 8 eV ε₁ often grazes zero, so the plasmon can be many eV wide, and another zero could have counted. Its energy hasn't been tested against measurement."], "structure": {"cell": {"a": 4.683, "b": 8.054, "c": 6.535}, "sites": [["Nb", "2a", 0, 0, 0], ["Mo", "4k", 0.25, 0.25, 0.6649], ["Si", "4g", 0, 0.3378, 0], ["Si", "8l", 0.2419, 0.418, 0.3349]], "relaxed_in": "r²SCAN", "starting_structure": "a calculated one from the Alexandria database"}, "values": {"unscreened_plasma_energy_of_free_electrons_eV": 2.66, "least_unscreened_plasma_energy_over_polarisations_eV": 2.05, "polarisation_of_plasmon_and_onset": "along c", "lowest_plasmon_eV": 21.44, "interband_onset_eV": null, "reflectance_percent": {"450 nm": 51, "550 nm": 53, "633 nm": 52, "650 nm": 52}, "permittivity_at_633_nm": {"ε1": 22, "ε2": 23}, "interband_ε2": {"0.5 eV": 22, "0.75 eV": 12, "1 eV": 6.3, "1.25 eV": 5.4, "1.5 eV": 13, "2 eV": 22, "3 eV": 21, "5 eV": 22}, "colour_CIELAB": {"L*": 77, "a*": 0, "b*": 1, "C*": 1}, "sunlight_absorbed_by_an_opaque_piece_percent": 51, "daylight_through_a_10_nm_film_percent": 16, "width_of_hyperbolic_range_eV": 0.14, "absorption_of_a_small_sphere_in_water_um2_per_um3": {"400 to 700 nm": 6.9, "700 to 1350 nm": 1.7}, "mean_interband_ε2_from_800_to_2500_nm": 11}, "ground_state": {"method": "r²SCAN", "program": "dft", "energy_above_hull_meV_per_atom": 32, "magnetic_order": "none"}, "notes_on_the_results": {"notes": ["The free electrons' plasma energy is 2.66 eV (2.0 along a, 2.1 along b and 3.6 along c). The plasmon is given for light polarised along c, where the crystal conducts best. That polarisation's ε₁ first rises through zero at 0.87 eV, but with an ε₂ of 5.4 that is too damped to count as a plasmon. The lowest zero that is sharp, or has little loss, is the plasmon at 21.44 eV.", "Up to 8 eV, the mean ε₂ of the transitions between bands has local peaks of 22 at 0.5 eV, 25 at 2.3 eV and 24 at 4.6 eV. For light polarised along c, the ε₂ of the transitions between bands is already over 1 at 0.3 eV, the lowest energy that is looked at, so no onset is given. A clear window, in which it stays under 1 just above the plasmon, is looked for only where the plasmon lies under 5 eV.", "At 633 nm, depending on the polarisation, it reflects 53% along a, 52% along b and 51% along c, a contrast of 2 points.", "Between 0.5 and 5 eV, a small sphere of it in water absorbs with its most prominent peak at 0.84 eV, where its cross-section for each volume is 6.1 μm² per μm³ and ε is −2.1 + 6.0i for the polarisation that absorbs most. By 5 eV that cross-section has risen further, to 21. The sphere's plasmon needs ε₁ near −3.5 and a small ε₂.", "From 0.63 eV to 0.77 eV the crystal is hyperbolic: ε₁ is negative for one polarisation and positive for another, and in both larger in size than ε₂. The loss matters least at 0.72 eV, where ε is 19 + 15i along a, 17 + 18i along b and −15 + 12i along c. Its lower end is set by the negative ε₁, and just beyond it ε is −25 + 25i along c. Its upper end is set by the negative ε₁, and just beyond it ε is −8.0 + 8.3i along c."]}, "run_times": {"this_property": ["r²SCAN single point with independent-particle optics (9 atoms, 480 k-points, 240-point k-mesh for the optics, 87 bands, k·p interpolation between the k-points): 62 s on 4 vCPUs (AMD EPYC)."]}}